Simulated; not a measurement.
{"formula": "Na3Mg2RhO6", "space_group": "C2/m", "property": "electric field gradients and quadrupole couplings", "method": {"name": "r²SCAN", "program": "dft", "known_error": "In our tests on 74 crystals, none a known magnet or with a U, 83 quadrupole couplings lay typically 10% from the measured ones, but small ones can be far off, and in four salts with nearly degenerate d orbitals Fe's Mössbauer splittings were mostly 1.6 to 3 times too large."}, "notes": ["The gradients are for atoms at rest. Vzz is the tensor's principal value of largest size. A coupling is the size of eQVzz/h, for the isotope's tabulated quadrupole moment Q (Stone, IAEA, INDC(NDS)-0833, 2021). A site's number counts its element's sites in the structure's order.", "The gradients are those of the magnetic state, whose order, uneven filling of the orbitals or slight distortion can give a site a gradient or an asymmetry that the structure's symmetry forbids. Where it makes a site's atoms differ, the largest is given. An NQR line leaves out the hyperfine field of that order, which would split it.", "The remaining notes are on the crystal's structure and ground state.", "r²SCAN can choose the wrong magnetic order, or give one to a crystal that really has none."], "caution": "Some of these results are doubtful; see the notes after them.", "values": {"sites": {"Na1": {"Vzz_1e21_V_per_m2": -1.53, "asymmetry": 0.85, "Vzz_axis": "at 40° to its shortest bond (to O)", "isotope": "23Na", "quadrupole_coupling_size_MHz": 3.84, "highest_NQR_line_MHz": 2.14}, "Na2": {"Vzz_1e21_V_per_m2": -1.23, "asymmetry": 0.12, "Vzz_axis": "along c", "isotope": "23Na", "quadrupole_coupling_size_MHz": 3.09, "highest_NQR_line_MHz": 1.55}, "Mg": {"Vzz_1e21_V_per_m2": 0.6, "asymmetry": 0.06, "isotope": "25Mg", "quadrupole_coupling_size_MHz": 2.88, "highest_NQR_line_MHz": 0.862}, "Rh": {"Vzz_1e21_V_per_m2": 12.3, "asymmetry": 0.01}, "O1": {"Vzz_1e21_V_per_m2": 7.33, "asymmetry": 0.05, "isotope": "17O", "quadrupole_coupling_size_MHz": 4.54, "highest_NQR_line_MHz": 1.36}, "O2": {"Vzz_1e21_V_per_m2": 9.01, "asymmetry": 0.29, "isotope": "17O", "quadrupole_coupling_size_MHz": 5.58, "highest_NQR_line_MHz": 1.65}}}, "structure": {"cell": {"a": 5.24, "b": 9.146, "c": 5.587, "beta": 108.26}, "sites": [["Na", "2a", 0, 0, 0], ["Na", "4g", 0, 0.3303, 0], ["Mg", "4h", 0, 0.1686, 0.5], ["Rh", "2d", 0, 0.5, 0.5], ["O", "4i", 0.254, 0, 0.7], ["O", "8j", 0.2276, 0.3401, 0.7051]], "relaxed_in": "r²SCAN", "starting_structure": "a calculated one from the Alexandria database"}, "ground_state": {"method": "r²SCAN", "program": "dft", "energy_above_hull_meV_per_atom": 0, "magnetic_order": "antiferromagnetic", "kind_of_order_is_decided_in_this_method": false}, "notes_on_the_results": {"notes": ["Where the asymmetry is near 1, Vzz's sign and axis say little.", "The remaining notes are on the crystal's structure and ground state.", "The magnetic order is undecided, since the lowest states are too close to rank with confidence.", "Without a U, the gap in r²SCAN of a compound with moments on an open d shell can be several times too narrow.", "The ground state leaves out spin–orbit coupling, which is strong on Rh, and can change or remove the moments, and with them the order and any gap."]}, "run_times": {"this_property": ["r²SCAN single point with electric field gradients, 2 runs (24 atoms, spin-polarised): 56 s (400 k-points) and 85 s (735 k-points) on 16 vCPUs (Intel Xeon)."]}}